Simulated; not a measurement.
{"formula": "CaCuTeO5", "space_group": "C2/c", "property": "phonon spectrum", "method": {"name": "harmonic phonons by finite displacements in r²SCAN", "program": "Our DFT code for the forces and phonopy 4.13 for the interpolation, with our own scripts for the force constants and sums", "known_error": "In our tests of r²SCAN, 11 of 136 crystals with a measured structure had an imaginary mode, and in 7 crystals whose lowest mode was at 20i to 73i cm⁻¹, VASP's lay within 9 cm⁻¹ of it."}, "notes": ["The force constants are from frozen waves at 6 distinct wavevectors, on a superlattice that is at least 11 Å across.", "The LO–TO splitting is from Born charges and ε∞ found by perturbation theory in our DFT code with PBEsol+U, on the crystal as relaxed in PBEsol+U, with a U of 7 eV on Cu, so the longitudinal modes and the highest frequency are less sure than the rest.", "The zone's boundary is listed only where a wave doubles the cell.", "The dispersion's lines are in the reciprocal axes of the conventional cell, and run from Γ up to the wave that doubles the primitive cell. A point with * is interpolated, which is least sure for the lowest branches, and can make a real mode imaginary. At ζ = 0 the longitudinal modes have their shift for that direction. A mode with * that lies below the lowest calculated one may be the interpolation's own error.", "A negative frequency is an imaginary one.", "Wavevectors q are in the reciprocal axes of the conventional cell. After ≡ comes the shortest equivalent one.", "The values leave out spin–orbit coupling.", "The remaining notes are on the crystal's structure and ground state.", "r²SCAN can choose the wrong magnetic order, or give one to a crystal that really has none."], "caution": "Some of these results are doubtful; see the notes after them.", "structure": {"cell": {"a": 6.22, "b": 9.335, "c": 7.374, "beta": 111.04}, "sites": [["Ca", "4e", 0, 0.3274, 0.25], ["Cu", "4e", 0, 0.676, 0.25], ["Te", "4a", 0, 0, 0], ["O", "4e", 0, 0.0722, 0.25], ["O", "8f", 0.0741, 0.1954, 0.5791], ["O", "8f", 0.1783, 0.4674, 0.9303]], "relaxed_in": "r²SCAN", "starting_structure": "a calculated one from the Alexandria database"}, "values": {"has_imaginary_modes": true, "most_imaginary_frequency_cm-1": -55, "most_imaginary_at": "q = (1, 0, 0) ≡ (0, 1, 0)", "highest_frequency_cm-1": 772, "optical_frequencies_at_gamma_cm-1": [28, 65, 80, 104, 118, 126, 133, 145, 170, 180, 204, 216, 223, 230, 253, 263, 263, 267, 276, 294, 321, 324, 342, 369, 375, 379, 395, 403, 422, 442, 453, 471, 472, 487, 495, 604, 610, 619, 630, 631, 636, 722, 727, 736, 772], "frequencies_at_zone_boundary_cm-1": {"q = (1, 0, 0) ≡ (0, 1, 0)": [-55, 64, 74, 95, 107, 121, 135, 146, 148, 159, 169, 180, 188, 194, 205, 216, 224, 238, 238, 246, 261, 270, 296, 334, 340, 340, 359, 373, 385, 402, 421, 432, 435, 462, 466, 474, 496, 545, 609, 622, 626, 634, 662, 709, 719, 720, 724, 765], "q = (1/2, 1/2, 0)": [39, 73, 88, 89, 104, 108, 128, 135, 140, 159, 161, 174, 177, 179, 200, 210, 225, 251, 254, 256, 263, 276, 314, 319, 331, 339, 365, 370, 373, 403, 403, 434, 456, 464, 464, 477, 497, 519, 591, 618, 629, 641, 666, 680, 713, 720, 750, 770], "q = (1, 0, 1/2) ≡ (0, 1, 1/2)": [50, 50, 104, 104, 119, 119, 125, 125, 156, 156, 176, 176, 183, 183, 200, 200, 239, 239, 250, 250, 272, 272, 323, 323, 342, 342, 354, 354, 395, 395, 431, 431, 446, 446, 466, 466, 510, 510, 617, 617, 622, 622, 679, 679, 713, 713, 760, 760], "q = (0, 0, 1/2)": [52, 52, 63, 63, 91, 91, 118, 118, 145, 145, 158, 158, 199, 199, 214, 214, 228, 228, 259, 259, 270, 270, 310, 310, 354, 354, 381, 381, 394, 394, 423, 423, 450, 450, 464, 464, 495, 495, 603, 603, 630, 630, 671, 671, 729, 729, 768, 768], "q = (1/2, 1/2, 1/2)": [65, 74, 80, 90, 103, 104, 118, 137, 149, 150, 170, 171, 181, 186, 200, 217, 231, 233, 250, 258, 266, 271, 333, 335, 335, 342, 351, 354, 387, 398, 416, 420, 456, 458, 474, 474, 484, 523, 596, 611, 633, 634, 655, 684, 718, 727, 761, 762]}, "dispersion_cm-1": {"(ζ, 0, 0)": {"ζ = 0": [0, 0, 0, 28, 80, 86, 107, 118, 126, 133, 156, 170, 180, 204, 216, 223, 245, 253, 263, 263, 267, 281, 321, 321, 324, 349, 369, 379, 395, 398, 403, 422, 453, 471, 471, 472, 487, 495, 604, 610, 619, 630, 631, 694, 727, 736, 742, 772], "ζ = 1/2*": [58, 64, 82, 93, 99, 114, 127, 130, 145, 147, 168, 169, 186, 187, 194, 216, 226, 241, 242, 266, 271, 274, 315, 316, 330, 341, 361, 374, 385, 403, 415, 431, 452, 453, 465, 475, 494, 523, 613, 618, 619, 628, 655, 691, 715, 721, 744, 769], "ζ = 1": [-55, 64, 74, 95, 107, 121, 135, 146, 148, 159, 169, 180, 188, 194, 205, 216, 224, 238, 238, 246, 261, 270, 296, 334, 340, 340, 359, 373, 385, 402, 421, 432, 435, 462, 466, 474, 496, 545, 609, 622, 626, 634, 662, 709, 719, 720, 724, 765]}, "(0, ζ, 0)": {"ζ = 0": [0, 0, 0, 28, 65, 80, 104, 118, 126, 134, 145, 170, 180, 204, 221, 223, 230, 254, 263, 267, 276, 277, 294, 324, 326, 342, 369, 375, 379, 395, 403, 442, 444, 455, 472, 487, 495, 528, 604, 610, 619, 630, 636, 700, 722, 727, 754, 772], "ζ = 1/2*": [-55, 46, 60, 73, 96, 113, 120, 137, 140, 146, 153, 168, 189, 191, 214, 215, 223, 235, 243, 267, 279, 280, 295, 328, 334, 342, 367, 367, 390, 391, 409, 436, 439, 450, 480, 483, 493, 535, 610, 619, 629, 629, 635, 702, 721, 727, 741, 769], "ζ = 2/3*": [-57, 55, 68, 81, 104, 113, 139, 145, 151, 154, 156, 166, 184, 193, 212, 214, 216, 235, 239, 262, 271, 277, 296, 331, 338, 342, 363, 370, 388, 396, 416, 432, 437, 453, 475, 482, 493, 540, 609, 620, 628, 634, 644, 704, 720, 726, 733, 767], "ζ = 1": [-55, 64, 74, 95, 107, 121, 135, 146, 148, 159, 169, 180, 188, 194, 205, 216, 224, 238, 238, 246, 261, 270, 296, 334, 340, 340, 359, 373, 385, 402, 421, 432, 435, 462, 466, 474, 496, 545, 609, 622, 626, 634, 662, 709, 719, 720, 724, 765]}, "(0, 0, ζ)": {"ζ = 0": [0, 0, 0, 28, 71, 80, 107, 118, 126, 133, 151, 170, 183, 204, 216, 223, 231, 253, 263, 263, 267, 278, 321, 324, 335, 369, 369, 379, 395, 399, 403, 422, 453, 453, 471, 472, 487, 495, 604, 610, 619, 631, 634, 713, 727, 736, 747, 772], "ζ = 1/8*": [-11, 21, 40, 41, 72, 81, 102, 122, 124, 137, 151, 169, 183, 205, 216, 223, 231, 248, 262, 265, 266, 277, 320, 327, 331, 369, 369, 381, 393, 402, 403, 424, 452, 452, 469, 471, 488, 495, 604, 609, 620, 634, 634, 710, 726, 736, 750, 772], "ζ = 1/4*": [15, 39, 56, 74, 78, 85, 94, 121, 128, 147, 151, 165, 186, 209, 213, 222, 230, 236, 261, 263, 267, 274, 315, 322, 335, 367, 372, 385, 389, 401, 409, 427, 451, 452, 464, 470, 491, 495, 603, 607, 624, 633, 642, 701, 726, 734, 757, 772], "ζ = 1/2": [52, 52, 63, 63, 91, 91, 118, 118, 145, 145, 158, 158, 199, 199, 214, 214, 228, 228, 259, 259, 270, 270, 310, 310, 354, 354, 381, 381, 394, 394, 423, 423, 450, 450, 464, 464, 495, 495, 603, 603, 630, 630, 671, 671, 729, 729, 768, 768]}}, "density_of_states": {"bin_width_cm-1": 40, "percent_of_modes": [1, 5, 7, 8, 8, 7, 9, 2, 8, 6, 5, 7, 4, 1, 1, 8, 2, 4, 4, 2], "percent_imaginary": 0.4}, "mean_frequency_cm-1": null, "zero_point_energy_meV_per_atom": null, "vibrational_entropy_J_per_K_mol_atoms": null, "isochoric_heat_capacity_J_per_K_mol_atoms": null}, "ground_state": {"method": "r²SCAN", "program": "our DFT code", "energy_above_hull_meV_per_atom": 54, "magnetic_order": "antiferromagnetic"}, "notes_on_the_results": {"notes": ["There are imaginary modes at 1 of the 6 wavevectors that were calculated. The lowest calculated mode is 55i cm⁻¹ at the zone-boundary point q = (1, 0, 0) ≡ (0, 1, 0). It has 50% of its kinetic energy on Ca, 26% on Cu and 24% on O. Ca moves furthest. So the crystal would distort at 0 K, unless zero-point motion prevents it. Heat can make such a structure stable, which harmonic phonons can't show.", "The optical frequencies at Γ are without the shift of the longitudinal modes, which takes none above the highest.", "The sums over the modes don't count as values, since they need every mode to be real. With every imaginary mode, which is 0.4% of all, taken as a real one of the same size, the sums over the zone give a mean frequency of 354 cm⁻¹, a zero-point energy of 65.8 meV per atom, and at 298 K an entropy of 20.5 and a heat capacity of 19.1 J/(K·mol of atoms). The lowest gap in the spectrum runs from 287 to 294 cm⁻¹.", "The forces are those of its calculated antiferromagnetic order at 0 K.", "The remaining notes are on the crystal's structure and ground state.", "Without a U, the gap in r²SCAN of a compound with moments on an open d shell can be several times too narrow."]}, "run_times": {"this_property": ["Our DFT code, r²SCAN single point, 122 runs (spin-polarised): from 17 s (32 atoms, 64 k-points) to 2.9 min (64 atoms, 32 k-points) on 16 vCPUs, summing to 2.8 h.", "Our DFT code, PBEsol+U single point, 2 runs (32 atoms, 24 k-points, spin-polarised): 44 to 47 s each on 4 vCPUs (Intel Xeon).", "Our DFT code, PBEsol+U single point (32 atoms, 100 k-points, spin-polarised): 33 s on 16 vCPUs (Intel Xeon).", "Our DFT code, PBEsol+U search for the lowest filling of the orbitals (32 atoms, 8 k-points, spin-polarised, light settings): 94 s on 4 vCPUs (Intel Xeon).", "Our DFT code, PBEsol+U relaxation (32 atoms, 24 k-points, spin-polarised, 6 steps): 12 s on 16 vCPUs (AMD EPYC).", "Our DFT code, PBEsol+U single point with band energies, 3 runs (32 atoms, 100 k-points, spin-polarised): from 48 s (bands at 49 k-points) to 1.8 min (bands at 87 k-points) on 16 vCPUs (Intel Xeon), summing to 3.9 min.", "Our DFT code, PBEsol+U DFPT permittivity and Born charges with their ground state (32 atoms, 40 k-points, further k-points of its own for the field's response, spin-polarised): 3.1 min on 16 vCPUs (Intel Xeon).", "phonopy, phonon spectrum and thermal properties from given force constants (16 atoms): 6 s on 4 vCPUs (AMD EPYC).", "phonopy, phonon density of states from given force constants (16 atoms): 3 s on 4 vCPUs (AMD EPYC).", "phonopy, phonon dispersion from given force constants (16 atoms): 1 s on 4 vCPUs (AMD EPYC).", "Together these used 47 vCPU-hours."]}}